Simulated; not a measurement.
{"series": "Selective deposition: a molecule's loss from a layer of each inhibitor on bare TiN(100), by heat", "what_changes": "the inhibitor", "about": "These values are gathered from the members' own records, and the series may have further members that aren't given here. A pair of members is compared in the methods that have both. The methods disagree on it if two put it in opposite orders, each by more than any stated margin, and it's otherwise too close to tell if one is within that margin. Signs are counted likewise. A percentage is null where the mean size is within the margin. Agreement between methods doesn't show that they're right.", "quantities": [{"quantity": "the energy of the fastest reaction's top, from the reactants, in eV", "methods_and_checks": ["Each member is the first loss from one small, full layer, of a molecule from its better-held half (or of the nearest pairs, for a disulfide). A molecule's going back as it came is left out of the losses by heat. Which sorts were searched depends on what lies near those molecules, such as a proton of the face's, so a difference between members may be their packings' doing. A lower path, or another reaction altogether, may exist. Plane-wave PAW DFT on slabs in the DFT code. Learned potentials proposed the structures, r²SCAN+rVV10 converged them, and any other method is a single point on those. Energies have no zero-point terms. The fastest of the searched reactions is taken for each member, by transition-state theory at 250 °C and 10 Pa, so its sort can change along the series. No rate can exceed the gas's collisions with a site. A star marks what is bound to the surface, and an amorphous face is one small patch, whose sites may not be typical. A product can fall back until its by-product leaves, or until a further step uses it up, which is assumed to take a second. An H atom that splits off an arriving molecule on a metal is assumed not to return. This method's transition states missed our check against measurements: r²SCAN+rVV10 put 18 of 19, mostly of small molecules on silicon and metals, lower against the gas than experiments do, and was off by 0.38 eV on average (76% of their mean size, or 3.7 decades in a rate at 250 °C), and rev-vdW-DF2 by 0.30 eV (59%). A second check judged r²SCAN+rVV10's mean errors by pass marks that we fixed beforehand. Its measurements are mostly of small molecules, and its desorptions mostly of weakly bound ones, near 200 K. The 55 free-energy barriers to desorption from metals were 22% off, mostly too high, which passes, but is no better than guessing one value for all (rev-vdW-DF2 was 30% off, mostly too low, and misses). Without Au and Ag r²SCAN+rVV10's error is 32%, which would miss. The 31 on bare oxides and graphite were 18% off, which passes (rev-vdW-DF2 was 29% off, and misses). The 20 prefactors of desorption were 1.5 decades off, mostly too high, which only just passes, but is no better than guessing one value for all. The 16 free-energy barriers to a first reaction on metals were 26% off, mostly too low, which misses (rev-vdW-DF2 was 26% off, mostly too low, and misses). The 14 free-energy barriers to a layer's decomposition on metals were 51% off, mostly too high, which misses, and is no better than guessing one value for all (rev-vdW-DF2 was 50% off, and misses). The worst was four times too high, in a perfect layer that left its fragments no free site, and 3 more layers gave no value. The 10 chances that a precursor reacts at a collision were 4.2 decades off, too high in 8, which misses, and is no better than guessing one value for all (rev-vdW-DF2 was 4.0 decades off, too high in 8, and misses). About half of those references are our estimates from the dose that saturates a face, whereas the calculation is for its best site. The 12 chances that H₂ or CH₄ reacts at a collision with a metal were 1.6 decades off, too high in 12, which passes (rev-vdW-DF2 was 1.0 decades off, too high in 10, and passes). The 43 full layers' densities were 27% off, which misses. On metals the outcome was right for 42 of 43 molecules that react on heating, and 18 of 27 that leave whole, which misses. Another 5 of its slowest cases hadn't ended. No rate was checked for a precursor of Mo, Ru or Hf, on a native oxide, or for any precursor on a layer. These are calculated steps on ideal slabs, and no forecast of whether or where a film grows, even where the methods agree. A rule that we built on such steps called 22 of 50 published cases of selective deposition rightly (44%), where always saying “no selectivity” gets 25."], "members": [{"member": "AcOH [acetic acid]", "note": "C₂H₃O₂* → C₂H₃O* + O*. Its cell is the wider one. This scission counts as the fastest, as its top is crossed far more often than any other loss is completed. In C₂H₃O₂* → C₂H₃O* + O* nothing was followed to the gas. Its products lie where the path ended, which may be far above their lowest places. So the molecule may decompose nearly as fast as it crosses that top. An acid's layer on a metal may also decompose by C–H scission, which wasn't searched, and so may go far sooner than this.", "r²SCAN+rVV10": 2.25, "rev-vdW-DF2": 2.33, "optB88-vdW": 2.22}, {"member": "BuNH₂ [butylamine]", "note": "C₄H₁₀N* → C₄H₉N + H*. In r²SCAN+rVV10 its products lie 1.30 eV above that top, which can matter more to its rate. Its cell is the wider one.", "r²SCAN+rVV10": 1.2, "rev-vdW-DF2": 1.07, "optB88-vdW": 1.11}, {"member": "BuPO₃H₂ [butylphosphonic acid]", "note": "2 PC₄H₁₀O₃* → PC₄H₁₀O₂* + PC₄H₉O₃* + HO*. Its cell is the wider one. In 2 PC₄H₁₀O₃* → PC₄H₁₀O₂* + PC₄H₉O₃* + HO* nothing was followed to the gas. Its products lie where the path ended, which may be far above their lowest places. So the molecule may decompose nearly as fast as it crosses that top. In PC₄H₁₀O₃* → C₄H₈ + PH₂O₃* nothing was followed to the gas. Its products lie where the path ended, which may be far above their lowest places. So the molecule may decompose nearly as fast as it crosses that top. An acid's layer on a metal may also decompose by C–H scission, which wasn't searched, and so may go far sooner than this.", "rev-vdW-DF2": 2.65, "optB88-vdW": 2.64}, {"member": "CF₃COOH [trifluoroacetic acid]", "note": "C₂F₃O₂* → C₂F₃O* + O*. Its cell is the wider one. This scission counts as the fastest, as its top is crossed far more often than any other loss is completed. The layer is crowded, in that its weakest molecule gains 0.4 eV less than a lone one in r²SCAN+rVV10. Any one molecule's loss can relieve that, so a fast loss may only thin the layer. In C₂F₃O₂* → C₂F₃O* + O* nothing was followed to the gas. Its products lie where the path ended, which may be far above their lowest places. So the molecule may decompose nearly as fast as it crosses that top. An acid's layer on a metal may also decompose by C–F scission, which wasn't searched, and so may go far sooner than this.", "r²SCAN+rVV10": 2.64, "rev-vdW-DF2": 2.69, "optB88-vdW": 2.56}, {"member": "EtI [iodoethane]", "note": "C₂H₅* → C₂H₄ + H*. In r²SCAN+rVV10 its products lie 0.43 eV above that top, which can matter more to its rate. Its cell is the wider one. The layer is crowded, in that its weakest molecule gains 0.3 eV less than a lone one in r²SCAN+rVV10. Any one molecule's loss can relieve that, so a fast loss may only thin the layer.", "r²SCAN+rVV10": 1.34, "rev-vdW-DF2": 1.21, "optB88-vdW": 1.2}, {"member": "EtOH [ethanol]", "note": "C₂H₅O* → C₂H₅* + O*. Its cell is the wider one. In C₂H₅O* → C₂H₅* + O* nothing was followed to the gas. Its products lie where the path ended, which may be far above their lowest places. So the molecule may decompose nearly as fast as it crosses that top.", "rev-vdW-DF2": 2.0, "optB88-vdW": 1.9}, {"member": "EtSH [ethanethiol]", "note": "2 C₂H₅S* → C₄H₁₀S* + S*. Bonds other than its own changed too, and the energies include that. Its cell is the wider one. The layer is crowded, in that its weakest molecule gains 0.3 eV less than a lone one in r²SCAN+rVV10. Any one molecule's loss can relieve that, so a fast loss may only thin the layer. In 2 C₂H₅S* → C₄H₁₀S* + S* nothing was followed to the gas. Its products lie where the path ended, which may be far above their lowest places. So the molecule may decompose nearly as fast as it crosses that top.", "r²SCAN+rVV10": 1.51, "rev-vdW-DF2": 1.45, "optB88-vdW": 1.37}, {"member": "Et₂S [diethyl sulfide]", "note": "C₂H₅S* → C₂H₅* + S*. Its cell is the wider one. In C₂H₅S* → C₂H₅* + S* nothing was followed to the gas. Its products lie where the path ended, which may be far above their lowest places. So the molecule may decompose nearly as fast as it crosses that top.", "r²SCAN+rVV10": 1.59, "rev-vdW-DF2": 1.7, "optB88-vdW": 1.6}, {"member": "Et₂S₂ [diethyl disulfide]", "note": "C₂H₅S* → C₂H₄ + SH*. Its cell is the wider one. The layer is crowded, in that its weakest molecule gains 0.5 eV less than a lone one in r²SCAN+rVV10. Any one molecule's loss can relieve that, so a fast loss may only thin the layer. In C₂H₅S* → C₂H₅* + S* nothing was followed to the gas. Its products lie where the path ended, which may be far above their lowest places. So the molecule may decompose nearly as fast as it crosses that top. ", "r²SCAN+rVV10": 2.13, "rev-vdW-DF2": 2.05, "optB88-vdW": 2.01}, {"member": "HCOOH [formic acid]", "note": "CHO₂* → H* + CO₂. A stretch of its way has no located saddle, and a higher one may lie there. In r²SCAN+rVV10 its products lie 0.72 eV above that top, which can matter more to its rate. Its cell is the wider one. In CHO₂* → CHO* + O* nothing was followed to the gas. Its products lie where the path ended, which may be far above their lowest places. So the molecule may decompose nearly as fast as it crosses that top.", "r²SCAN+rVV10": 2.19, "rev-vdW-DF2": 2.07, "optB88-vdW": 2.08}, {"member": "HexSH [hexanethiol]", "note": "2 C₆H₁₃S* → C₁₂H₂₆S* + S*. A stretch of its way has no located saddle, and a higher one may lie there. Bonds other than its own changed too, and the energies include that. Its cell is the wider one. In 2 C₆H₁₃S* → C₁₂H₂₆S* + S* nothing was followed to the gas. Its products lie where the path ended, which may be far above their lowest places. So the molecule may decompose nearly as fast as it crosses that top.", "r²SCAN+rVV10": 2.11, "rev-vdW-DF2": 2.01, "optB88-vdW": 1.93}, {"member": "MeSH [methanethiol]", "note": "CH₃S* → CH₃* + S*. Its cell is the wider one. In CH₃S* → CH₃* + S* nothing was followed to the gas. Its products lie where the path ended, which may be far above their lowest places. So the molecule may decompose nearly as fast as it crosses that top.", "r²SCAN+rVV10": 1.83, "rev-vdW-DF2": 1.8, "optB88-vdW": 1.75}, {"member": "MeSO₃H [methanesulfonic acid]", "note": "CH₃O₃S* → CH₃O₂S* + O*. Its cell is the wider one. In CH₃O₃S* → CH₃O₂S* + O* nothing was followed to the gas. Its products lie where the path ended, which may be far above their lowest places. So the molecule may decompose nearly as fast as it crosses that top. In 2 CH₃SO₃* → C₂H₆SO₃* + SO₃* nothing was followed to the gas. Its products lie where the path ended, which may be far above their lowest places. So the molecule may decompose nearly as fast as it crosses that top. An acid's layer on a metal may also decompose by C–H scission, which wasn't searched, and so may go far sooner than this.", "r²SCAN+rVV10": 2.05, "rev-vdW-DF2": 1.81, "optB88-vdW": 1.69}, {"member": "OctPO₃H₂ [octylphosphonic acid]", "note": "4 PC₈H₁₈O₃* → P₂C₁₆H₃₄O₅* + PC₈H₁₉O₃* + PC₈H₁₇O₃* + H₂O*. A stretch of its way has no located saddle, and a higher one may lie there. Its saddle is very loose, or another motion's. Bonds other than its own changed too, and the energies include that. Its cell is the wider one. In 4 PC₈H₁₈O₃* → P₂C₁₆H₃₄O₅* + PC₈H₁₉O₃* + PC₈H₁₇O₃* + H₂O* nothing was followed to the gas. Its products lie where the path ended, which may be far above their lowest places. So the molecule may decompose nearly as fast as it crosses that top. An acid's layer on a metal may also decompose by C–H scission, which wasn't searched, and so may go far sooner than this.", "r²SCAN+rVV10": 2.08, "rev-vdW-DF2": 1.8, "optB88-vdW": 1.75}, {"member": "OctSH [1-octanethiol]", "note": "2 C₈H₁₇S* → C₁₆H₃₄S* + S*. A stretch of its way has no located saddle, and a higher one may lie there. Bonds other than its own changed too, and the energies include that. Its cell is the wider one. In 2 C₈H₁₇S* → C₁₆H₃₄S* + S* nothing was followed to the gas. Its products lie where the path ended, which may be far above their lowest places. So the molecule may decompose nearly as fast as it crosses that top.", "rev-vdW-DF2": 1.84, "optB88-vdW": 1.75}, {"member": "PhCOOH [benzoic acid]", "note": "C₇H₅O₂* → C₇H₅O* + O*. Its cell is the wider one. In C₇H₅O₂* → C₇H₅O* + O* nothing was followed to the gas. Its products lie where the path ended, which may be far above their lowest places. So the molecule may decompose nearly as fast as it crosses that top. An acid's layer on a metal may also decompose by C–H scission, which wasn't searched, and so may go far sooner than this.", "r²SCAN+rVV10": 2.73, "rev-vdW-DF2": 2.77, "optB88-vdW": 2.66}, {"member": "PhPO₃H₂ [phenylphosphonic acid]", "note": "2 PC₆H₆O₃* → PC₆H₆O₂* + PC₆H₅O₃* + HO*. A stretch of its way has no located saddle, and a higher one may lie there. Its cell is the wider one. In 2 PC₆H₆O₃* → PC₆H₆O₂* + PC₆H₅O₃* + HO* nothing was followed to the gas. Its products lie where the path ended, which may be far above their lowest places. So the molecule may decompose nearly as fast as it crosses that top. An acid's layer on a metal may also decompose by C–H scission, which wasn't searched, and so may go far sooner than this. ", "rev-vdW-DF2": 1.77, "optB88-vdW": 1.64}, {"member": "Si(nBu)(OH)₃ [butyltrihydroxysilane]", "note": "2 SiC₄H₁₁O₃* → SiC₄H₁₂O₃* + C₄H₁₀ + SiO₃*. Bonds other than its own changed too, and the energies include that. Its cell is the wider one. In 2 SiC₄H₁₁O₃* → SiC₄H₁₂O₃* + C₄H₁₀ + SiO₃* nothing was followed to the gas. Its products lie where the path ended, which may be far above their lowest places. So the molecule may decompose nearly as fast as it crosses that top.", "r²SCAN+rVV10": 1.79, "rev-vdW-DF2": 1.69, "optB88-vdW": 1.72}, {"member": "Si(nPr)(OMe)₃ [trimethoxy(propyl)silane]", "note": "C₅H₁₃O₂Si* → C₃H₇* + C₂H₆O₂Si*. Its top has no imaginary vibration among the atoms that were moved, so it's very flat, or needs more of the face to move. Its saddle is very loose, or another motion's. Its cell is the wider one. In C₅H₁₃O₂Si* → C₃H₇* + C₂H₆O₂Si* nothing was followed to the gas. Its products lie where the path ended, which may be far above their lowest places. So the molecule may decompose nearly as fast as it crosses that top. Its molecules also rest on the face by a fully bonded N, O or S. Scissions at that atom weren't searched, so the layer may go far sooner than this.", "r²SCAN+rVV10": 1.63, "rev-vdW-DF2": 1.56, "optB88-vdW": 1.57}, {"member": "SiMe₂(NMe₂)₂ [bis(dimethylamino)dimethylsilane]", "note": "C₄H₁₂NSi* → CH₃* + C₃H₉NSi*. Its cell is the wider one. In C₄H₁₂NSi* → CH₃* + C₃H₉NSi* nothing was followed to the gas. Its products lie where the path ended, which may be far above their lowest places. So the molecule may decompose nearly as fast as it crosses that top. Only the scission of one of each molecule's Si–C bonds was searched. Its other bonds may part far sooner.", "r²SCAN+rVV10": 1.71, "rev-vdW-DF2": 1.73, "optB88-vdW": 1.75}, {"member": "SiMe₂(nOct)(NMe₂) [(dimethylamino)dimethyl(octyl)silane]", "note": "C₁₂H₂₈NSi* → CH₃* + C₁₁H₂₅NSi*. A stretch of its way has no located saddle, and a higher one may lie there. Its saddle is very loose, or another motion's. Its cell is the wider one. In C₁₂H₂₈NSi* → CH₃* + C₁₁H₂₅NSi* nothing was followed to the gas. Its products lie where the path ended, which may be far above their lowest places. So the molecule may decompose nearly as fast as it crosses that top. Only the scission of one of each molecule's Si–C bonds was searched. Its other bonds may part far sooner.", "r²SCAN+rVV10": 1.92, "rev-vdW-DF2": 1.97, "optB88-vdW": 1.91}, {"member": "SiMe₂Cl₂ [dichlorodimethylsilane]", "note": "C₂H₆ClSi* → CH₃* + CH₃ClSi*. Its cell is the wider one. In C₂H₆ClSi* → CH₃* + CH₃ClSi* nothing was followed to the gas. Its products lie where the path ended, which may be far above their lowest places. So the molecule may decompose nearly as fast as it crosses that top. Only the scission of one of each molecule's Si–C bonds was searched. Its other bonds may part far sooner.", "r²SCAN+rVV10": 1.72, "rev-vdW-DF2": 1.74, "optB88-vdW": 1.77}, {"member": "SiMe₃(NHSiMe₃) [hexamethyldisilazane]", "note": "C₆H₁₈NSi₂* → CH₃* + C₅H₁₅NSi₂*. Its top has no imaginary vibration among the atoms that were moved, so it's very flat, or needs more of the face to move. Its saddle is very loose, or another motion's. Its cell is the wider one. In C₆H₁₈NSi₂* → CH₃* + C₅H₁₅NSi₂* nothing was followed to the gas. Its products lie where the path ended, which may be far above their lowest places. So the molecule may decompose nearly as fast as it crosses that top. Only the scission of one of each molecule's Si–C bonds was searched. Its other bonds may part far sooner.", "r²SCAN+rVV10": 1.55, "rev-vdW-DF2": 1.56, "optB88-vdW": 1.63}, {"member": "SiMe₃Cl [chlorotrimethylsilane]", "note": "SiC₃H₉* + Cl* → SiC₂H₆Cl* + CH₃*. Its cell is the wider one. In SiC₃H₉* + Cl* → SiC₂H₆Cl* + CH₃* nothing was followed to the gas. Its products lie where the path ended, which may be far above their lowest places. So the molecule may decompose nearly as fast as it crosses that top. Only the scission of one of each molecule's Si–C bonds was searched. Its other bonds may part far sooner.", "r²SCAN+rVV10": 1.07, "rev-vdW-DF2": 0.98, "optB88-vdW": 0.95}, {"member": "ethanedithiol [1,2-ethanedithiol]", "note": "C₂H₅S₂* → C₂H₄ + HS* + S*. Bonds other than its own changed too, and the energies include that. Its cell is the wider one. In C₂H₅S₂* → C₂H₄ + HS* + S* nothing was followed to the gas. Its products lie where the path ended, which may be far above their lowest places. So the molecule may decompose nearly as fast as it crosses that top. Its molecules also rest on the face by a fully bonded N, O or S. Scissions at that atom weren't searched, so the layer may go far sooner than this.", "r²SCAN+rVV10": 1.6, "rev-vdW-DF2": 1.52, "optB88-vdW": 1.42}, {"member": "iPrOH [isopropanol]", "note": "C₃H₇O* → C₃H₇* + O*. Its cell is the wider one. This scission counts as the fastest, as its top is crossed far more often than any other loss is completed. In C₃H₇O* → C₃H₇* + O* nothing was followed to the gas. Its products lie where the path ended, which may be far above their lowest places. So the molecule may decompose nearly as fast as it crosses that top. ", "r²SCAN+rVV10": 1.68, "rev-vdW-DF2": 1.7, "optB88-vdW": 1.61}, {"member": "nPrCOOH [butanoic acid]", "note": "C₄H₇O₂* → C₄H₇O* + O*. Its cell is the wider one. This scission counts as the fastest, as its top is crossed far more often than any other loss is completed. The layer is crowded, in that its weakest molecule gains 0.4 eV less than a lone one in r²SCAN+rVV10. Any one molecule's loss can relieve that, so a fast loss may only thin the layer. In C₄H₇O₂* → C₄H₇O* + O* nothing was followed to the gas. Its products lie where the path ended, which may be far above their lowest places. So the molecule may decompose nearly as fast as it crosses that top. An acid's layer on a metal may also decompose by C–H scission, which wasn't searched, and so may go far sooner than this.", "r²SCAN+rVV10": 2.35, "rev-vdW-DF2": 2.39, "optB88-vdW": 2.28}, {"member": "tBuCOOH [pivalic acid]", "note": "C₅H₉O₂* → C₅H₉O* + O*. Its cell is the wider one. The layer is crowded, in that its weakest molecule gains 1.5 eV less than a lone one in r²SCAN+rVV10. Any one molecule's loss can relieve that, so a fast loss may only thin the layer. In C₅H₉O₂* → C₅H₉O* + O* nothing was followed to the gas. Its products lie where the path ended, which may be far above their lowest places. So the molecule may decompose nearly as fast as it crosses that top. An acid's layer on a metal may also decompose by C–H scission, which wasn't searched, and so may go far sooner than this.", "rev-vdW-DF2": 2.03, "optB88-vdW": 1.91}]}, {"quantity": "the fastest reaction's effective free-energy barrier G at 250 °C, in eV, such that its rate for a site is (kT/h) exp(−G/kT)", "methods_and_checks": ["Each member is the first loss from one small, full layer, of a molecule from its better-held half (or of the nearest pairs, for a disulfide). A molecule's going back as it came is left out of the losses by heat. Which sorts were searched depends on what lies near those molecules, such as a proton of the face's, so a difference between members may be their packings' doing. A lower path, or another reaction altogether, may exist. Plane-wave PAW DFT on slabs in the DFT code. Learned potentials proposed the structures, r²SCAN+rVV10 converged them, and any other method is a single point on those. Energies have no zero-point terms. The fastest of the searched reactions is taken for each member, by transition-state theory at 250 °C and 10 Pa, so its sort can change along the series. No rate can exceed the gas's collisions with a site. A star marks what is bound to the surface, and an amorphous face is one small patch, whose sites may not be typical. A product can fall back until its by-product leaves, or until a further step uses it up, which is assumed to take a second. An H atom that splits off an arriving molecule on a metal is assumed not to return. This method's transition states missed our check against measurements: r²SCAN+rVV10 put 18 of 19, mostly of small molecules on silicon and metals, lower against the gas than experiments do, and was off by 0.38 eV on average (76% of their mean size, or 3.7 decades in a rate at 250 °C), and rev-vdW-DF2 by 0.30 eV (59%). A second check judged r²SCAN+rVV10's mean errors by pass marks that we fixed beforehand. Its measurements are mostly of small molecules, and its desorptions mostly of weakly bound ones, near 200 K. The 55 free-energy barriers to desorption from metals were 22% off, mostly too high, which passes, but is no better than guessing one value for all (rev-vdW-DF2 was 30% off, mostly too low, and misses). Without Au and Ag r²SCAN+rVV10's error is 32%, which would miss. The 31 on bare oxides and graphite were 18% off, which passes (rev-vdW-DF2 was 29% off, and misses). The 20 prefactors of desorption were 1.5 decades off, mostly too high, which only just passes, but is no better than guessing one value for all. The 16 free-energy barriers to a first reaction on metals were 26% off, mostly too low, which misses (rev-vdW-DF2 was 26% off, mostly too low, and misses). The 14 free-energy barriers to a layer's decomposition on metals were 51% off, mostly too high, which misses, and is no better than guessing one value for all (rev-vdW-DF2 was 50% off, and misses). The worst was four times too high, in a perfect layer that left its fragments no free site, and 3 more layers gave no value. The 10 chances that a precursor reacts at a collision were 4.2 decades off, too high in 8, which misses, and is no better than guessing one value for all (rev-vdW-DF2 was 4.0 decades off, too high in 8, and misses). About half of those references are our estimates from the dose that saturates a face, whereas the calculation is for its best site. The 12 chances that H₂ or CH₄ reacts at a collision with a metal were 1.6 decades off, too high in 12, which passes (rev-vdW-DF2 was 1.0 decades off, too high in 10, and passes). The 43 full layers' densities were 27% off, which misses. On metals the outcome was right for 42 of 43 molecules that react on heating, and 18 of 27 that leave whole, which misses. Another 5 of its slowest cases hadn't ended. No rate was checked for a precursor of Mo, Ru or Hf, on a native oxide, or for any precursor on a layer. These are calculated steps on ideal slabs, and no forecast of whether or where a film grows, even where the methods agree. A rule that we built on such steps called 22 of 50 published cases of selective deposition rightly (44%), where always saying “no selectivity” gets 25."], "members": [{"member": "AcOH [acetic acid]", "note": "C₂H₃O₂* → C₂H₃O* + O*. No value is given, since a reaction is crossed far faster than any lasts, so that the rate would rest on what happens next. Its cell is the wider one. This scission counts as the fastest, as its top is crossed far more often than any other loss is completed. In C₂H₃O₂* → C₂H₃O* + O* nothing was followed to the gas. Its products lie where the path ended, which may be far above their lowest places. So the molecule may decompose nearly as fast as it crosses that top. An acid's layer on a metal may also decompose by C–H scission, which wasn't searched, and so may go far sooner than this."}, {"member": "BuNH₂ [butylamine]", "note": "C₄H₁₀N* → C₄H₉N + H*. In r²SCAN+rVV10 its products lie 1.30 eV above that top, which can matter more to its rate. In r²SCAN+rVV10 that rate is 10^-3.4 s⁻¹. Its cell is the wider one.", "r²SCAN+rVV10": 1.71, "rev-vdW-DF2": 1.41, "optB88-vdW": 1.67}, {"member": "BuPO₃H₂ [butylphosphonic acid]", "note": "2 PC₄H₁₀O₃* → PC₄H₁₀O₂* + PC₄H₉O₃* + HO*. No value is given, since a reaction is crossed far faster than any lasts, so that the rate would rest on what happens next. Its cell is the wider one. In 2 PC₄H₁₀O₃* → PC₄H₁₀O₂* + PC₄H₉O₃* + HO* nothing was followed to the gas. Its products lie where the path ended, which may be far above their lowest places. So the molecule may decompose nearly as fast as it crosses that top. In PC₄H₁₀O₃* → C₄H₈ + PH₂O₃* nothing was followed to the gas. Its products lie where the path ended, which may be far above their lowest places. So the molecule may decompose nearly as fast as it crosses that top. An acid's layer on a metal may also decompose by C–H scission, which wasn't searched, and so may go far sooner than this."}, {"member": "CF₃COOH [trifluoroacetic acid]", "note": "C₂F₃O₂* → C₂F₃O* + O*. No value is given, since a reaction is crossed far faster than any lasts, so that the rate would rest on what happens next. Its cell is the wider one. This scission counts as the fastest, as its top is crossed far more often than any other loss is completed. The layer is crowded, in that its weakest molecule gains 0.4 eV less than a lone one in r²SCAN+rVV10. Any one molecule's loss can relieve that, so a fast loss may only thin the layer. In C₂F₃O₂* → C₂F₃O* + O* nothing was followed to the gas. Its products lie where the path ended, which may be far above their lowest places. So the molecule may decompose nearly as fast as it crosses that top. An acid's layer on a metal may also decompose by C–F scission, which wasn't searched, and so may go far sooner than this."}, {"member": "EtI [iodoethane]", "note": "C₂H₅* → C₂H₄ + H*. In r²SCAN+rVV10 its products lie 0.43 eV above that top, which can matter more to its rate. In r²SCAN+rVV10 that rate is 10^1.0 s⁻¹. Its cell is the wider one. The layer is crowded, in that its weakest molecule gains 0.3 eV less than a lone one in r²SCAN+rVV10. Any one molecule's loss can relieve that, so a fast loss may only thin the layer.", "r²SCAN+rVV10": 1.25, "rev-vdW-DF2": 1.1, "optB88-vdW": 1.11}, {"member": "EtOH [ethanol]", "note": "C₂H₅O* → C₂H₅* + O*. In r²SCAN+rVV10 that rate is 10^-5.6 s⁻¹. By r²SCAN+rVV10 at 250 °C its product mostly falls back, so its rate rests on the assumed further step, and would be higher if that is quicker, as when its parts move apart on the metal or one of them desorbs. Its cell is the wider one. In C₂H₅O* → C₂H₅* + O* nothing was followed to the gas. Its products lie where the path ended, which may be far above their lowest places. So the molecule may decompose nearly as fast as it crosses that top.", "r²SCAN+rVV10": 1.94, "rev-vdW-DF2": 2.18, "optB88-vdW": 2.05}, {"member": "EtSH [ethanethiol]", "note": "2 C₂H₅S* → C₄H₁₀S* + S*. Bonds other than its own changed too, and the energies include that. In r²SCAN+rVV10 that rate is 10^-1.4 s⁻¹. Its cell is the wider one. The layer is crowded, in that its weakest molecule gains 0.3 eV less than a lone one in r²SCAN+rVV10. Any one molecule's loss can relieve that, so a fast loss may only thin the layer. In 2 C₂H₅S* → C₄H₁₀S* + S* nothing was followed to the gas. Its products lie where the path ended, which may be far above their lowest places. So the molecule may decompose nearly as fast as it crosses that top.", "r²SCAN+rVV10": 1.49, "rev-vdW-DF2": 1.52, "optB88-vdW": 1.46}, {"member": "Et₂S [diethyl sulfide]", "note": "C₂H₅S* → C₂H₅* + S*. No value is given, since a reaction is crossed far faster than any lasts, so that the rate would rest on what happens next. Its cell is the wider one. In C₂H₅S* → C₂H₅* + S* nothing was followed to the gas. Its products lie where the path ended, which may be far above their lowest places. So the molecule may decompose nearly as fast as it crosses that top."}, {"member": "Et₂S₂ [diethyl disulfide]", "note": "C₂H₅S* → C₂H₄ + SH*. In r²SCAN+rVV10 that rate is 10^-4.5 s⁻¹. Its cell is the wider one. The layer is crowded, in that its weakest molecule gains 0.5 eV less than a lone one in r²SCAN+rVV10. Any one molecule's loss can relieve that, so a fast loss may only thin the layer. In C₂H₅S* → C₂H₅* + S* nothing was followed to the gas. Its products lie where the path ended, which may be far above their lowest places. So the molecule may decompose nearly as fast as it crosses that top. ", "r²SCAN+rVV10": 1.82, "rev-vdW-DF2": 1.74, "optB88-vdW": 1.7}, {"member": "HCOOH [formic acid]", "note": "CHO₂* → H* + CO₂. A stretch of its way has no located saddle, and a higher one may lie there. In r²SCAN+rVV10 its products lie 0.72 eV above that top, which can matter more to its rate. In r²SCAN+rVV10 that rate is 10^-9.2 s⁻¹. Its cell is the wider one. In CHO₂* → CHO* + O* nothing was followed to the gas. Its products lie where the path ended, which may be far above their lowest places. So the molecule may decompose nearly as fast as it crosses that top.", "r²SCAN+rVV10": 2.31, "rev-vdW-DF2": 2.09, "optB88-vdW": 2.18}, {"member": "HexSH [hexanethiol]", "note": "2 C₆H₁₃S* → C₁₂H₂₆S* + S*. A stretch of its way has no located saddle, and a higher one may lie there. Bonds other than its own changed too, and the energies include that. No value is given, since a reaction is crossed far faster than any lasts, so that the rate would rest on what happens next. Its cell is the wider one. In 2 C₆H₁₃S* → C₁₂H₂₆S* + S* nothing was followed to the gas. Its products lie where the path ended, which may be far above their lowest places. So the molecule may decompose nearly as fast as it crosses that top."}, {"member": "MeSH [methanethiol]", "note": "CH₃S* → CH₃* + S*. No value is given, since a reaction is crossed far faster than any lasts, so that the rate would rest on what happens next. Its cell is the wider one. In CH₃S* → CH₃* + S* nothing was followed to the gas. Its products lie where the path ended, which may be far above their lowest places. So the molecule may decompose nearly as fast as it crosses that top."}, {"member": "MeSO₃H [methanesulfonic acid]", "note": "CH₃O₃S* → CH₃O₂S* + O*. No value is given, since a reaction is crossed far faster than any lasts, so that the rate would rest on what happens next. Its cell is the wider one. In CH₃O₃S* → CH₃O₂S* + O* nothing was followed to the gas. Its products lie where the path ended, which may be far above their lowest places. So the molecule may decompose nearly as fast as it crosses that top. In 2 CH₃SO₃* → C₂H₆SO₃* + SO₃* nothing was followed to the gas. Its products lie where the path ended, which may be far above their lowest places. So the molecule may decompose nearly as fast as it crosses that top. An acid's layer on a metal may also decompose by C–H scission, which wasn't searched, and so may go far sooner than this."}, {"member": "OctPO₃H₂ [octylphosphonic acid]", "note": "4 PC₈H₁₈O₃* → P₂C₁₆H₃₄O₅* + PC₈H₁₉O₃* + PC₈H₁₇O₃* + H₂O*. A stretch of its way has no located saddle, and a higher one may lie there. Its saddle is very loose, or another motion's. Bonds other than its own changed too, and the energies include that. No value is given, since a reaction is crossed far faster than any lasts, so that the rate would rest on what happens next. Its cell is the wider one. In 4 PC₈H₁₈O₃* → P₂C₁₆H₃₄O₅* + PC₈H₁₉O₃* + PC₈H₁₇O₃* + H₂O* nothing was followed to the gas. Its products lie where the path ended, which may be far above their lowest places. So the molecule may decompose nearly as fast as it crosses that top. An acid's layer on a metal may also decompose by C–H scission, which wasn't searched, and so may go far sooner than this."}, {"member": "OctSH [1-octanethiol]", "note": "2 C₈H₁₇S* → C₁₆H₃₄S* + S*. A stretch of its way has no located saddle, and a higher one may lie there. Bonds other than its own changed too, and the energies include that. No value is given, since a reaction is crossed far faster than any lasts, so that the rate would rest on what happens next. Its cell is the wider one. In 2 C₈H₁₇S* → C₁₆H₃₄S* + S* nothing was followed to the gas. Its products lie where the path ended, which may be far above their lowest places. So the molecule may decompose nearly as fast as it crosses that top."}, {"member": "PhCOOH [benzoic acid]", "note": "C₇H₅O₂* → C₇H₅O* + O*. No value is given, since a reaction is crossed far faster than any lasts, so that the rate would rest on what happens next. Its cell is the wider one. In C₇H₅O₂* → C₇H₅O* + O* nothing was followed to the gas. Its products lie where the path ended, which may be far above their lowest places. So the molecule may decompose nearly as fast as it crosses that top. An acid's layer on a metal may also decompose by C–H scission, which wasn't searched, and so may go far sooner than this."}, {"member": "PhPO₃H₂ [phenylphosphonic acid]", "note": "2 PC₆H₆O₃* → PC₆H₆O₂* + PC₆H₅O₃* + HO*. A stretch of its way has no located saddle, and a higher one may lie there. No value is given, since a reaction is crossed far faster than any lasts, so that the rate would rest on what happens next. Its cell is the wider one. In 2 PC₆H₆O₃* → PC₆H₆O₂* + PC₆H₅O₃* + HO* nothing was followed to the gas. Its products lie where the path ended, which may be far above their lowest places. So the molecule may decompose nearly as fast as it crosses that top. An acid's layer on a metal may also decompose by C–H scission, which wasn't searched, and so may go far sooner than this. "}, {"member": "Si(nBu)(OH)₃ [butyltrihydroxysilane]", "note": "2 SiC₄H₁₁O₃* → SiC₄H₁₂O₃* + C₄H₁₀ + SiO₃*. Bonds other than its own changed too, and the energies include that. No value is given, since a reaction is crossed far faster than any lasts, so that the rate would rest on what happens next. Its cell is the wider one. In 2 SiC₄H₁₁O₃* → SiC₄H₁₂O₃* + C₄H₁₀ + SiO₃* nothing was followed to the gas. Its products lie where the path ended, which may be far above their lowest places. So the molecule may decompose nearly as fast as it crosses that top."}, {"member": "Si(nPr)(OMe)₃ [trimethoxy(propyl)silane]", "note": "C₅H₁₃O₂Si* → C₃H₇* + C₂H₆O₂Si*. Its top has no imaginary vibration among the atoms that were moved, so it's very flat, or needs more of the face to move. Its saddle is very loose, or another motion's. No value is given, since a reaction is crossed far faster than any lasts, so that the rate would rest on what happens next. Its cell is the wider one. In C₅H₁₃O₂Si* → C₃H₇* + C₂H₆O₂Si* nothing was followed to the gas. Its products lie where the path ended, which may be far above their lowest places. So the molecule may decompose nearly as fast as it crosses that top. Its molecules also rest on the face by a fully bonded N, O or S. Scissions at that atom weren't searched, so the layer may go far sooner than this."}, {"member": "SiMe₂(NMe₂)₂ [bis(dimethylamino)dimethylsilane]", "note": "C₄H₁₂NSi* → CH₃* + C₃H₉NSi*. No value is given, since a reaction is crossed far faster than any lasts, so that the rate would rest on what happens next. Its cell is the wider one. In C₄H₁₂NSi* → CH₃* + C₃H₉NSi* nothing was followed to the gas. Its products lie where the path ended, which may be far above their lowest places. So the molecule may decompose nearly as fast as it crosses that top. Only the scission of one of each molecule's Si–C bonds was searched. Its other bonds may part far sooner."}, {"member": "SiMe₂(nOct)(NMe₂) [(dimethylamino)dimethyl(octyl)silane]", "note": "C₁₂H₂₈NSi* → CH₃* + C₁₁H₂₅NSi*. A stretch of its way has no located saddle, and a higher one may lie there. Its saddle is very loose, or another motion's. No value is given, since a reaction is crossed far faster than any lasts, so that the rate would rest on what happens next. Its cell is the wider one. In C₁₂H₂₈NSi* → CH₃* + C₁₁H₂₅NSi* nothing was followed to the gas. Its products lie where the path ended, which may be far above their lowest places. So the molecule may decompose nearly as fast as it crosses that top. Only the scission of one of each molecule's Si–C bonds was searched. Its other bonds may part far sooner."}, {"member": "SiMe₂Cl₂ [dichlorodimethylsilane]", "note": "C₂H₆ClSi* → CH₃* + CH₃ClSi*. No value is given, since a reaction is crossed far faster than any lasts, so that the rate would rest on what happens next. Its cell is the wider one. In C₂H₆ClSi* → CH₃* + CH₃ClSi* nothing was followed to the gas. Its products lie where the path ended, which may be far above their lowest places. So the molecule may decompose nearly as fast as it crosses that top. Only the scission of one of each molecule's Si–C bonds was searched. Its other bonds may part far sooner."}, {"member": "SiMe₃(NHSiMe₃) [hexamethyldisilazane]", "note": "C₆H₁₈NSi₂* → CH₃* + C₅H₁₅NSi₂*. Its top has no imaginary vibration among the atoms that were moved, so it's very flat, or needs more of the face to move. Its saddle is very loose, or another motion's. No value is given, since a reaction is crossed far faster than any lasts, so that the rate would rest on what happens next. Its cell is the wider one. In C₆H₁₈NSi₂* → CH₃* + C₅H₁₅NSi₂* nothing was followed to the gas. Its products lie where the path ended, which may be far above their lowest places. So the molecule may decompose nearly as fast as it crosses that top. Only the scission of one of each molecule's Si–C bonds was searched. Its other bonds may part far sooner."}, {"member": "SiMe₃Cl [chlorotrimethylsilane]", "note": "SiC₃H₉* + Cl* → SiC₂H₆Cl* + CH₃*. No value is given, since a reaction is crossed far faster than any lasts, so that the rate would rest on what happens next. Its cell is the wider one. In SiC₃H₉* + Cl* → SiC₂H₆Cl* + CH₃* nothing was followed to the gas. Its products lie where the path ended, which may be far above their lowest places. So the molecule may decompose nearly as fast as it crosses that top. Only the scission of one of each molecule's Si–C bonds was searched. Its other bonds may part far sooner."}, {"member": "ethanedithiol [1,2-ethanedithiol]", "note": "C₂H₅S₂* → C₂H₄ + HS* + S*. Bonds other than its own changed too, and the energies include that. In r²SCAN+rVV10 that rate is 10^-1.4 s⁻¹. By r²SCAN+rVV10 at 250 °C its product mostly falls back, so its rate rests on the assumed further step, and would be higher if that is quicker, as when its parts move apart on the metal or one of them desorbs. Its cell is the wider one. In C₂H₅S₂* → C₂H₄ + HS* + S* nothing was followed to the gas. Its products lie where the path ended, which may be far above their lowest places. So the molecule may decompose nearly as fast as it crosses that top. Its molecules also rest on the face by a fully bonded N, O or S. Scissions at that atom weren't searched, so the layer may go far sooner than this.", "rev-vdW-DF2": 1.6, "optB88-vdW": 1.44}, {"member": "iPrOH [isopropanol]", "note": "C₃H₇O* → C₃H₇* + O*. No value is given, since a reaction is crossed far faster than any lasts, so that the rate would rest on what happens next. Its cell is the wider one. This scission counts as the fastest, as its top is crossed far more often than any other loss is completed. In C₃H₇O* → C₃H₇* + O* nothing was followed to the gas. Its products lie where the path ended, which may be far above their lowest places. So the molecule may decompose nearly as fast as it crosses that top. "}, {"member": "nPrCOOH [butanoic acid]", "note": "C₄H₇O₂* → C₄H₇O* + O*. No value is given, since a reaction is crossed far faster than any lasts, so that the rate would rest on what happens next. Its cell is the wider one. This scission counts as the fastest, as its top is crossed far more often than any other loss is completed. The layer is crowded, in that its weakest molecule gains 0.4 eV less than a lone one in r²SCAN+rVV10. Any one molecule's loss can relieve that, so a fast loss may only thin the layer. In C₄H₇O₂* → C₄H₇O* + O* nothing was followed to the gas. Its products lie where the path ended, which may be far above their lowest places. So the molecule may decompose nearly as fast as it crosses that top. An acid's layer on a metal may also decompose by C–H scission, which wasn't searched, and so may go far sooner than this."}, {"member": "tBuCOOH [pivalic acid]", "note": "C₅H₉O₂* → C₅H₉O* + O*. No value is given, since a reaction is crossed far faster than any lasts, so that the rate would rest on what happens next. Its cell is the wider one. The layer is crowded, in that its weakest molecule gains 1.5 eV less than a lone one in r²SCAN+rVV10. Any one molecule's loss can relieve that, so a fast loss may only thin the layer. In C₅H₉O₂* → C₅H₉O* + O* nothing was followed to the gas. Its products lie where the path ended, which may be far above their lowest places. So the molecule may decompose nearly as fast as it crosses that top. An acid's layer on a metal may also decompose by C–H scission, which wasn't searched, and so may go far sooner than this."}]}]}